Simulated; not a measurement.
{"material": "amorphous Be₀.₇Sr₀.₃O₁ on GaN", "family": "amorphous insulators on GaN and silicon carbide", "design": {"channel": "GaN", "host": "Be", "guest": "Sr", "share": 0.3, "nitrogen": 0}, "what": "one cell of amorphous Be₀.₇Sr₀.₃O₁", "formula": "Be46Sr20O66", "method": "Quenched from the melt with the learned potential PET-MAD, which also gave the vibrations, and relaxed with its cell in r²SCAN (our DFT code). The gap with vibrations is from one snapshot, so its difference from the gap at rest is noisy. A gap is at Γ. It passes over one filled level for every 20 anions, and up to as many empty ones that are spread over fewer than ten atoms. The optical permittivity is from r²SCAN in VASP.", "check_against_measurements": {"summary": "Barriers for holes were compared with 18 photoemission values from three groups, mostly of simple oxides on GaN. A change of insulator within one group's values was 0.63 eV off, against 1.03 eV for predicting no change, but among the metal oxides alone it was hardly better than predicting no change. Barriers for electrons failed the same check (1.6 eV off, no better than no change), and oxynitrides, the interface's own dipole and the other properties are unchecked.", "properties": {"barrier for holes": {"bar": "missed, with an error in a change of 0.63 eV, where 0.5 was allowed and predicting no change gives 1.03", "least_change_taken_as_resolved": "0.65 eV"}}, "failed": {"barrier for electrons": "an error in a change of 1.63 eV, against a bar of 0.50 and 1.60 for predicting no change"}}, "known_limit": "Against 12 measured cases on GaN and SiC, ten of this method's conduction edges were within about 0.8 eV, as often high as low. MgO's was about 3 eV too low, and that of an oxide of Al and Ti 1.5 eV too high. So a change in the barrier for electrons between insulators was no better than predicting none.", "caveats": ["By our own rule, a cell is partly crystallised if its cations' strongest Bragg peak is over half a perfect crystal's. Glassy ones have 0.15 to 0.4 of it, and some lie between.", "The hybrid's gaps of these glasses can miss those of real films by about 2 eV either way. Silica's is 9.9 eV against a measured 8.9 (Afanas'ev and Stesmans, 2000), and MgO's barriers on GaN are 2.3 eV for holes and 0.1 for electrons, against a measured 1.2 and 2.8 (Supardan and colleagues, 2019)."], "quench_ps": 15.0, "partly_crystallised": false, "density_g_cm3": 3.543, "optical_permittivity_zz": 2.914, "gap_ev": {"r2scan": 4.348, "hse06": 5.396, "dielectric_dependent_pbe0": 7.001, "dielectric_dependent_pbe0_with_vibrations": 6.644}, "cations": {"Be": {"anions_around": 3.522, "median_bond_angstrom": 1.593}, "Sr": {"anions_around": 7.15, "median_bond_angstrom": 2.593}}, "largest_force_left_ev_angstrom": 0.041, "structure_from_learned_potential": {"lattice_angstrom": [[11.49, 0.0, 0.0], [0.0, 11.49, 0.0], [0.0, 0.0, 11.49]], "sites_fractional": [["Sr", 0.3458, 0.6807, 0.075], ["O", 0.1486, 0.1992, 0.5484], ["O", 0.8913, 0.4296, 0.1694], ["Be", 0.2766, 0.8314, 0.2609], ["Be", 0.3272, 0.4155, 0.7258], ["Sr", 0.7427, 0.7066, 0.6469], ["O", 0.0174, 0.0329, 0.6687], ["O", 0.231, 0.4911, 0.076], ["Be", 0.525, 0.2301, 0.9762], ["O", 0.5728, 0.6482, 0.3392], ["Be", 0.9106, 0.5014, 0.5462], ["Sr", 0.2979, 0.2757, 0.4196], ["O", 0.3226, 0.3955, 0.8627], ["Be", 0.2973, 0.9395, 0.0695], ["Sr", 0.9389, 0.4246, 0.7841], ["O", 0.3032, 0.7773, 0.6094], ["Be", 0.8412, 0.055, 0.1484], ["Sr", 0.037, 0.4712, 0.3257], ["O", 0.1854, 0.6214, 0.4781], ["Be", 0.9296, 0.5143, 0.0746], ["Be", 0.6004, 0.3215, 0.4464], ["Be", 0.0715, 0.6888, 0.213], ["O", 0.97, 0.0368, 0.17], ["Be", 0.1045, 0.3267, 0.6164], ["O", 0.6563, 0.7756, 0.1685], ["O", 0.5119, 0.2966, 0.3533], ["Be", 0.4222, 0.0751, 0.5583], ["O", 0.6568, 0.9297, 0.5376], ["O", 0.5394, 0.7857, 0.6767], ["O", 0.6033, 0.4426, 0.5144], ["O", 0.0073, 0.2575, 0.694], ["O", 0.3579, 0.8248, 0.8229], ["O", 0.0403, 0.4458, 0.569], ["O", 0.2584, 0.8505, 0.3937], ["O", 0.4075, 0.543, 0.4503], ["Sr", 0.5941, 0.0905, 0.3597], ["O", 0.2035, 0.9433, 0.9779], ["Be", 0.5547, 0.7382, 0.2427], ["Sr", 0.4143, 0.0257, 0.8596], ["Be", 0.462, 0.3444, 0.2414], ["Sr", 0.1443, 0.1596, 0.1679], ["O", 0.4203, 0.8938, 0.0378], ["Be", 0.6072, 0.5563, 0.9829], ["Be", 0.2792, 0.2466, 0.8968], ["O", 0.6114, 0.1209, 0.9749], ["O", 0.2379, 0.359, 0.6509], ["O", 0.3042, 0.969, 0.2065], ["O", 0.2399, 0.4731, 0.3168], ["O", 0.7991, 0.4921, 0.6388], ["Be", 0.4537, 0.9206, 0.1671], ["O", 0.4037, 0.1987, 0.6035], ["Be", 0.2811, 0.9961, 0.3521], ["Sr", 0.2063, 0.991, 0.5874], ["O", 0.028, 0.6111, 0.1056], ["Be", 0.0809, 0.1667, 0.4211], ["Be", 0.1801, 0.7709, 0.6737], ["Sr", 0.0107, 0.8584, 0.0452], ["O", 0.6375, 0.9927, 0.7768], ["Be", 0.7348, 0.8779, 0.4372], ["O", 0.7619, 0.9643, 0.0867], ["O", 0.9778, 0.7013, 0.3093], ["Be", 0.8925, 0.8319, 0.8342], ["O", 0.6494, 0.5086, 0.0982], ["O", 0.4454, 0.4878, 0.2208], ["Be", 0.4471, 0.4126, 0.9121], ["O", 0.9194, 0.8088, 0.7043], ["O", 0.0706, 0.2682, 0.3302], ["O", 0.44, 0.4705, 0.6752], ["Be", 0.0178, 0.92, 0.7438], ["Be", 0.2048, 0.7599, 0.4875], ["O", 0.1153, 0.6456, 0.7015], ["O", 0.2632, 0.1645, 0.7856], ["Be", 0.6782, 0.1019, 0.8527], ["Be", 0.0243, 0.153, 0.6027], ["O", 0.3242, 0.2993, 0.2016], ["Sr", 0.062, 0.1267, 0.8566], ["O", 0.7499, 0.9433, 0.323], ["Be", 0.7912, 0.6292, 0.9235], ["O", 0.6879, 0.2337, 0.4939], ["Sr", 0.7638, 0.6024, 0.2543], ["Sr", 0.985, 0.9388, 0.3626], ["Be", 0.5238, 0.4614, 0.1095], ["Be", 0.5811, 0.9242, 0.6618], ["Be", 0.2838, 0.2279, 0.6679], ["O", 0.9543, 0.1276, 0.476], ["O", 0.1824, 0.7595, 0.1928], ["O", 0.3912, 0.0427, 0.4306], ["O", 0.8567, 0.5184, 0.9591], ["Sr", 0.856, 0.2586, 0.3371], ["O", 0.7533, 0.1981, 0.8032], ["O", 0.6575, 0.629, 0.8865], ["O", 0.1825, 0.6993, 0.9312], ["Be", 0.6609, 0.0707, 0.0997], ["Be", 0.0023, 0.7403, 0.6225], ["O", 0.5489, 0.3319, 0.8903], ["Be", 0.6938, 0.9067, 0.2002], ["Be", 0.1978, 0.4116, 0.958], ["Sr", 0.8017, 0.0806, 0.6309], ["O", 0.5176, 0.314, 0.1107], ["Sr", 0.4528, 0.6413, 0.7937], ["Be", 0.096, 0.5746, 0.5733], ["O", 0.1663, 0.2781, 0.9712], ["Be", 0.2754, 0.5482, 0.4172], ["O", 0.4726, 0.5264, 0.9827], ["O", 0.0932, 0.8134, 0.5513], ["O", 0.9593, 0.6355, 0.5419], ["O", 0.8085, 0.7688, 0.4541], ["O", 0.1065, 0.503, 0.8978], ["O", 0.9525, 0.9439, 0.8676], ["O", 0.8383, 0.7523, 0.9206], ["O", 0.1467, 0.8679, 0.7635], ["Be", 0.399, 0.8405, 0.6923], ["Be", 0.1341, 0.6189, 0.8335], ["Be", 0.9208, 0.7035, 0.4303], ["O", 0.8337, 0.4668, 0.4291], ["Be", 0.3912, 0.2618, 0.0962], ["O", 0.7527, 0.1597, 0.171], ["O", 0.5692, 0.9943, 0.1799], ["Sr", 0.46, 0.8045, 0.4642], ["Sr", 0.7473, 0.3285, 0.0348], ["Sr", 0.5984, 0.3024, 0.694], ["O", 0.4322, 0.7965, 0.2419], ["O", 0.439, 0.971, 0.644], ["O", 0.1634, 0.0633, 0.3691], ["Be", 0.7385, 0.4582, 0.5242], ["Be", 0.4814, 0.5537, 0.3361], ["O", 0.3843, 0.1971, 0.9839], ["Sr", 0.6417, 0.8482, 0.9633], ["Be", 0.131, 0.5791, 0.0169], ["Be", 0.2855, 0.4405, 0.1958], ["Be", 0.4786, 0.4891, 0.5493], ["Be", 0.2249, 0.8409, 0.8751]]}, "structure_after_r2scan": {"lattice_angstrom": [[11.366, -0.005, -0.184], [-0.005, 11.562, 0.092], [-0.184, 0.092, 11.497]], "sites_fractional": [["Sr", 0.3471, 0.6793, 0.0784], ["O", 0.1566, 0.19, 0.5527], ["O", 0.893, 0.4281, 0.1729], ["Be", 0.2778, 0.8302, 0.2618], ["Be", 0.3251, 0.4127, 0.7233], ["Sr", 0.7423, 0.7035, 0.6397], ["O", 0.0182, 0.0265, 0.6648], ["O", 0.2283, 0.4894, 0.0695], ["Be", 0.5213, 0.2344, 0.9779], ["O", 0.5805, 0.6546, 0.3498], ["Be", 0.9083, 0.5, 0.5479], ["Sr", 0.2978, 0.2796, 0.4192], ["O", 0.3173, 0.3965, 0.8603], ["Be", 0.2951, 0.9396, 0.0694], ["Sr", 0.9291, 0.4046, 0.7903], ["O", 0.3104, 0.7738, 0.6153], ["Be", 0.8408, 0.056, 0.1459], ["Sr", 0.0344, 0.4727, 0.3338], ["O", 0.1845, 0.6173, 0.4765], ["Be", 0.9291, 0.5117, 0.0761], ["Be", 0.5991, 0.3192, 0.4496], ["Be", 0.0718, 0.6861, 0.2119], ["O", 0.9718, 0.0356, 0.1644], ["Be", 0.1002, 0.3262, 0.6171], ["O", 0.6532, 0.7798, 0.1711], ["O", 0.5099, 0.2938, 0.3544], ["Be", 0.4232, 0.076, 0.5589], ["O", 0.6595, 0.9329, 0.5401], ["O", 0.5466, 0.7921, 0.6861], ["O", 0.599, 0.4384, 0.5156], ["O", 0.004, 0.2499, 0.6857], ["O", 0.364, 0.8269, 0.8284], ["O", 0.0383, 0.4432, 0.5694], ["O", 0.2566, 0.8475, 0.3939], ["O", 0.4081, 0.5477, 0.449], ["Sr", 0.5947, 0.0918, 0.362], ["O", 0.2019, 0.9434, 0.9728], ["Be", 0.5567, 0.7433, 0.2514], ["Sr", 0.414, 0.0298, 0.8631], ["Be", 0.4626, 0.3507, 0.243], ["Sr", 0.1415, 0.1628, 0.1678], ["O", 0.4182, 0.8937, 0.0417], ["Be", 0.6058, 0.5562, 0.9799], ["Be", 0.2753, 0.2494, 0.8935], ["O", 0.608, 0.1265, 0.9752], ["O", 0.2354, 0.3574, 0.6459], ["O", 0.3011, 0.9693, 0.2062], ["O", 0.238, 0.4817, 0.3078], ["O", 0.799, 0.4889, 0.6396], ["Be", 0.4537, 0.9214, 0.1696], ["O", 0.4035, 0.1984, 0.6021], ["Be", 0.2815, 0.997, 0.3492], ["Sr", 0.2082, 0.9836, 0.5829], ["O", 0.0279, 0.6092, 0.1049], ["Be", 0.0844, 0.1643, 0.4199], ["Be", 0.186, 0.7671, 0.6725], ["Sr", 0.0122, 0.8569, 0.0445], ["O", 0.6415, 0.0048, 0.7782], ["Be", 0.7393, 0.8848, 0.4402], ["O", 0.7569, 0.9669, 0.0859], ["O", 0.9786, 0.7003, 0.3079], ["Be", 0.8944, 0.824, 0.8321], ["O", 0.6536, 0.5108, 0.0958], ["O", 0.4604, 0.4915, 0.2269], ["Be", 0.4431, 0.4154, 0.913], ["O", 0.9227, 0.7985, 0.7046], ["O", 0.0766, 0.2706, 0.3335], ["O", 0.4388, 0.4679, 0.6745], ["Be", 0.0183, 0.9134, 0.7401], ["Be", 0.1992, 0.7552, 0.481], ["O", 0.1197, 0.6437, 0.698], ["O", 0.2631, 0.1662, 0.7843], ["Be", 0.6827, 0.1093, 0.8593], ["Be", 0.0285, 0.1466, 0.5989], ["O", 0.3213, 0.3055, 0.2002], ["Sr", 0.0663, 0.1167, 0.8544], ["O", 0.7499, 0.9478, 0.3235], ["Be", 0.791, 0.6249, 0.9216], ["O", 0.6902, 0.2341, 0.4997], ["Sr", 0.7647, 0.6047, 0.253], ["Sr", 0.9817, 0.9394, 0.3612], ["Be", 0.5279, 0.4648, 0.1126], ["Be", 0.5856, 0.9296, 0.6662], ["Be", 0.2753, 0.223, 0.6596], ["O", 0.9578, 0.1256, 0.4715], ["O", 0.1833, 0.758, 0.1916], ["O", 0.3932, 0.0396, 0.4312], ["O", 0.8554, 0.5133, 0.9586], ["Sr", 0.8546, 0.2609, 0.3387], ["O", 0.7627, 0.2073, 0.817], ["O", 0.6553, 0.6278, 0.8834], ["O", 0.1818, 0.6969, 0.9298], ["Be", 0.6574, 0.073, 0.1], ["Be", 0.0053, 0.733, 0.6231], ["O", 0.5463, 0.3361, 0.8922], ["Be", 0.6903, 0.9108, 0.2006], ["Be", 0.1924, 0.4124, 0.9513], ["Sr", 0.8054, 0.0894, 0.6373], ["O", 0.5169, 0.3187, 0.1131], ["Sr", 0.4479, 0.6409, 0.788], ["Be", 0.0969, 0.5705, 0.5734], ["O", 0.1587, 0.2793, 0.9633], ["Be", 0.276, 0.5522, 0.411], ["O", 0.4696, 0.5284, 0.9819], ["O", 0.0922, 0.8082, 0.5467], ["O", 0.9589, 0.6315, 0.5402], ["O", 0.8192, 0.7799, 0.4565], ["O", 0.0985, 0.5039, 0.8934], ["O", 0.9526, 0.9376, 0.8615], ["O", 0.8398, 0.7479, 0.9215], ["O", 0.1502, 0.8636, 0.7592], ["Be", 0.4049, 0.8439, 0.6985], ["Be", 0.1308, 0.6181, 0.8309], ["Be", 0.9265, 0.7079, 0.4305], ["O", 0.8284, 0.4657, 0.4299], ["Be", 0.39, 0.2654, 0.0985], ["O", 0.7539, 0.1599, 0.1712], ["O", 0.5666, 0.9992, 0.1818], ["Sr", 0.4605, 0.8092, 0.4698], ["Sr", 0.7463, 0.3289, 0.0349], ["Sr", 0.5946, 0.3028, 0.6972], ["O", 0.4321, 0.7991, 0.248], ["O", 0.4393, 0.9729, 0.6475], ["O", 0.1639, 0.063, 0.3669], ["Be", 0.7355, 0.4541, 0.5248], ["Be", 0.4899, 0.5578, 0.3417], ["O", 0.3806, 0.2015, 0.9864], ["Sr", 0.6432, 0.8447, 0.9585], ["Be", 0.1272, 0.579, 0.0131], ["Be", 0.2706, 0.437, 0.1898], ["Be", 0.4765, 0.4886, 0.5495], ["Be", 0.2281, 0.8401, 0.8738]]}, "run_times": ["r²SCAN and HSE06 on the channel's crystal in our DFT code (4 atoms): 11 s on 16 vCPUs (Intel Xeon).", "melt, quench and vibrations of the glass with PET-MAD, 6 runs (132 atoms): 1,200 to 2,584 s each on 4 vCPUs (AMD EPYC, Intel Xeon).", "r²SCAN relaxation of the glass in our DFT code, 6 runs (132 atoms): 157 to 358 s each on 16 vCPUs (AMD EPYC, Intel Xeon).", "levels of the glass in our DFT code, once with HSE06 and twice with dielectric-dependent PBE0, 6 runs (132 atoms): 187 to 289 s each on 16 vCPUs (AMD EPYC, Intel Xeon).", "melt and quench of the insulator on the channel with PET-MAD, 10 runs (317 atoms): 749 to 1,668 s each on 16 vCPUs (AMD EPYC, Intel Xeon).", "r²SCAN relaxation of the stack in our DFT code, 10 runs (407 atoms): 476 to 1,625 s each on 16 vCPUs (AMD EPYC, Intel Xeon)."]}